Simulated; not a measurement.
{"formula": "SrCaMnTe3", "space_group": "Cmcm", "property": "electric field gradients and quadrupole couplings", "method": {"name": "r²SCAN+rVV10", "program": "dft", "known_error": "In our tests on 74 crystals, none a known magnet or with a U, 83 quadrupole couplings lay typically 10% from the measured ones, but small ones can be far off, and in four salts with nearly degenerate d orbitals Fe's Mössbauer splittings were mostly 1.6 to 3 times too large."}, "notes": ["The gradients are for atoms at rest. Vzz is the tensor's principal value of largest size. A coupling is the size of eQVzz/h, for the isotope's tabulated quadrupole moment Q (Stone, IAEA, INDC(NDS)-0833, 2021). A site's number counts its element's sites in the structure's order.", "Spin–orbit coupling is left out, which can move the gradients at and beside Te. In our tests it moved some heavy elements' by next to nothing, and Bi's in Bi₂Se₃ by over half.", "The gradients are those of the magnetic state, whose order, uneven filling of the orbitals or slight distortion can give a site a gradient or an asymmetry that the structure's symmetry forbids. Where it makes a site's atoms differ, the largest is given. An NQR line leaves out the hyperfine field of that order, which would split it.", "The remaining notes are on the crystal's structure and ground state.", "Without a U, the gap in r²SCAN+rVV10 of a compound with moments on an open d shell can be several times too narrow.", "With spin–orbit coupling a gap in r²SCAN+rVV10 is usually too narrow, so it needn't be nearer the real one than the gap without.", "r²SCAN+rVV10 can choose the wrong magnetic order, or give one to a crystal that really has none."], "caution": "Some of these results are doubtful; see the notes after them.", "structure": {"cell": {"a": 4.447, "b": 14.626, "c": 11.74}, "sites": [["Sr", "4c", 0, 0.2426, 0.25], ["Ca", "4a", 0, 0, 0], ["Mn", "4c", 0, 0.528, 0.25], ["Te", "4c", 0, 0.9175, 0.25], ["Te", "8f", 0, 0.3572, 0.5706]], "relaxed_in": "r²SCAN+rVV10", "starting_structure": "a calculated one from the Open Quantum Materials Database"}, "values": {"sites": {"Sr": {"Vzz_1e21_V_per_m2": -2.92, "asymmetry": 0.11, "isotope": "87Sr", "quadrupole_coupling_size_MHz": 21.5, "highest_NQR_line_MHz": 3.59}, "Ca": {"Vzz_1e21_V_per_m2": 0.54, "asymmetry": 0.07, "isotope": "43Ca", "quadrupole_coupling_size_MHz": 0.536, "highest_NQR_line_MHz": 0.115}, "Mn": {"Vzz_1e21_V_per_m2": 1.95, "asymmetry": 0.91, "Vzz_axis": "along a", "isotope": "55Mn", "quadrupole_coupling_size_MHz": 15.6, "highest_NQR_line_MHz": 4.18}, "Te1": {"Vzz_1e21_V_per_m2": -10.8, "asymmetry": 0.84}, "Te2": {"Vzz_1e21_V_per_m2": 9.02, "asymmetry": 0.01}}}, "ground_state": {"method": "r²SCAN+rVV10", "program": "dft", "energy_above_hull_meV_per_atom": 44, "magnetic_order": "antiferromagnetic"}, "notes_on_the_results": {"notes": ["By Löwdin's projections, Mn's d orbitals hold 5.42 electrons, and dxy + dx²−y² − (dxz + dyz)/2 − dz² is +0.03, with z along the axis of Vzz. These counts move charge from anions to cations, so they compare only between sites with like neighbours, and to about 0.03 electron. A positive imbalance makes Vzz more positive, but uneven p orbitals, which aren't counted, often outweigh it.", "Where the asymmetry is near 1, Vzz's sign and axis say little.", "The remaining notes are on the crystal's structure and ground state.", "The ground state's band edges weren't searched for again with spin–orbit coupling, so its gap with that may be too wide."]}, "run_times": {"this_property": ["r²SCAN+rVV10 single point with electric field gradients (24 atoms, 60 k-points, spin-polarised): 93 s on 16 vCPUs (AMD EPYC).", "r²SCAN+rVV10 single point (24 atoms, 60 k-points, spin-polarised): 1.9 min on 16 vCPUs (AMD EPYC).", "Together these used 55 vCPU-minutes."]}}